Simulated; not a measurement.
{"formula": "Zr5Pb3", "space_group": "P6_3/mcm", "property": "relaxed structure and ground state", "method": {"name": "PBE+D3", "program": "dft", "in_general": "The crystal is relaxed with density functional theory in a plane-wave PAW code, using PBE+D3, with spin. That is PBE, a GGA functional, with the D3(BJ) correction for dispersion forces. DFT starts from a learned potential's guess (PET-MAD or PET-OMat) where that lies near the starting structure, and from the starting structure too where the guess goes far. A few collinear magnetic orders are tried wherever a moment survives, and the relaxation keeps the starting symmetry unless such an order lowers it. All this is at 0 K, for perfectly ordered crystals, without zero-point energy, spin–orbit coupling or a Hubbard U."}, "structure": {"cell": {"a": 8.559, "c": 5.794}, "sites": [["Zr", "4d", "1/3", "2/3", 0], ["Zr", "6g", 0.2439, 0, 0.25], ["Pb", "6g", 0.6082, 0, 0.25]], "relaxed_in": "PBE+D3", "starting_structure": "a measured one from the Crystallography Open Database", "before_relaxation": {"space_group": "P6_3/mcm", "cell": {"a": 8.529, "c": 5.852}, "sites": [["Zr", "4d", "1/3", "2/3", 0], ["Zr", "6g", 0.25, 0, 0.25], ["Pb", "6g", 0.61, 0, 0.25]]}}, "values": {"volume_Å3_per_atom": 22.97, "density_g_per_cm3": 9.74, "formation_energy_eV_per_atom": -0.299, "band_gap_eV": 0.0, "magnetic_order": "none"}, "measured": ["Measured at an unlisted temperature: a = 8.529 Å and c = 5.852 Å (Monatshefte für Chemie 84, 169, 1953; COD 1522609). The relaxed volume is 0.3% smaller. In the measured cell, the relaxed fractional coordinates put every atom within 0.06 Å of its measured place."], "notes_on_the_results": {"notes": ["Relaxed Zr₅Pb₃: space group P6_3/mcm, 16 atoms in the primitive cell, 22.97 Å³ per atom, 9.74 g/cm³", "Neighbours: Zr1 has 8 Zr (2 at 2.90 and 6 at 3.61 Å) and 6 Pb at 3.01 Å. Zr2 has 5 Pb (2 at 2.93, 1 at 3.12 and 2 at 3.16 Å) and 10 Zr (4 at 3.57, 4 at 3.61 and 2 at 3.62 Å). Pb has 9 Zr at 2.93 to 3.16 Å and 2 Pb at 3.44 Å.", "Formation energy: −0.299 eV per atom, from hcp Zr (space group P6_3/mmc) and fcc Pb (space group Fm-3m).", "Magnetism: no moments. No lower state came from starting with parallel or opposed spins.", "Band gap (PBE+D3): none, so it is a metal. The density of states at the Fermi level, averaged over about 0.1 eV, is 0.62 per eV per atom."]}, "run_times": {"this_calculation": ["PBE+D3 single point, 10 runs (16 atoms): from 9 s (96 k-points, light settings) to 49 s (96 k-points, spin-polarised, light settings) on 4 vCPUs (Intel Xeon), summing to 4.1 min.", "PBE+D3 single point, 2 runs (16 atoms, 96 k-points, spin-polarised, light settings): 30 to 35 s each on 16 vCPUs (AMD EPYC).", "PBE+D3 relaxation (16 atoms, 175 k-points, 5 steps): 11 s on 16 vCPUs (AMD EPYC).", "PBE+D3 single point with band energies (16 atoms, 175 k-points, bands at 78 k-points): 10 s on 16 vCPUs (AMD EPYC).", "s-dftd3, D3 dispersion energies at several volumes (16 atoms): 1 s on 4 vCPUs (AMD EPYC).", "Together these used 40 vCPU-minutes."]}}